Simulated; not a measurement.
{"formula": "Ca4TiSn3Si4O20", "space_group": "P-1", "property": "electric field gradients and quadrupole couplings", "method": {"name": "r²SCAN", "program": "dft", "known_error": "In our tests on 74 crystals, 83 quadrupole couplings of various elements lay typically 10% from the measured ones, and within 25% four times in five, though small ones can be far off."}, "notes": ["The gradients are for atoms at rest. Vzz is the tensor's principal value of largest size. A coupling is the size of eQVzz/h, for the isotope's tabulated quadrupole moment Q (Stone, IAEA, INDC(NDS)-0833, 2021). A site's number counts its element's sites in the structure's order.", "Spin–orbit coupling is left out, which can move the gradients at and beside Sn. In our tests it moved some heavy elements' by next to nothing, and Bi's in Bi₂Se₃ by over half.", "The remaining notes are on the crystal's structure and ground state.", "In a wide-gap oxide of Ti, V, Nb, Ta, Mo or W, the gap in r²SCAN is typically 0 to 15% below the measured edge of absorption, by our tests."], "caution": "Some of these results are doubtful; see the notes after them.", "structure": {"cell": {"a": 6.658, "b": 7.944, "c": 7.902, "alpha": 67.85, "beta": 86.32, "gamma": 86.91}, "sites": [["Ca", "2i", 0.1036, 0.5569, 0.223], ["Ca", "2i", 0.373, 0.9601, 0.2853], ["Ti", "1a", 0, 0, 0], ["Sn", "1h", 0.5, 0.5, 0.5], ["Sn", "2i", 0.2491, 0.7506, 0.7521], ["Si", "2i", 0.1252, 0.1924, 0.5571], ["Si", "2i", 0.3745, 0.3048, 0.9438], ["O", "2i", 0.03, 0.2343, 0.3591], ["O", "2i", 0.0423, 0.8577, 0.2705], ["O", "2i", 0.1196, 0.8013, 0.9593], ["O", "2i", 0.2071, 0.473, 0.9015], ["O", "2i", 0.2135, 0.3899, 0.5326], ["O", "2i", 0.2704, 0.1128, 0.9724], ["O", "2i", 0.2952, 0.0277, 0.5956], ["O", "2i", 0.3768, 0.7119, 0.5386], ["O", "2i", 0.4508, 0.6505, 0.2225], ["O", "2i", 0.472, 0.264, 0.14]], "relaxed_in": "r²SCAN", "starting_structure": "a calculated one from the Materials Project"}, "values": {"sites": {"Ca1": {"Vzz_1e21_V_per_m2": 5.38, "asymmetry": 0.66, "isotope": "43Ca", "quadrupole_coupling_size_MHz": 5.3, "highest_NQR_line_MHz": 1.08}, "Ca2": {"Vzz_1e21_V_per_m2": 6.44, "asymmetry": 0.79, "isotope": "43Ca", "quadrupole_coupling_size_MHz": 6.36, "highest_NQR_line_MHz": 1.27}, "Ti": {"Vzz_1e21_V_per_m2": -10.7, "asymmetry": 0.2, "Vzz_axis": "towards a neighbouring O", "isotope": "49Ti", "quadrupole_coupling_size_MHz": 64.1, "highest_NQR_line_MHz": 13.7}, "Sn1": {"Vzz_1e21_V_per_m2": -18.9, "asymmetry": 0.13}, "Sn2": {"Vzz_1e21_V_per_m2": -16.2, "asymmetry": 0.18}, "Si1": {"Vzz_1e21_V_per_m2": 1.15, "asymmetry": 0.96}, "Si2": {"Vzz_1e21_V_per_m2": -0.82, "asymmetry": 0.21}, "O1": {"Vzz_1e21_V_per_m2": 7.2, "asymmetry": 0.29, "isotope": "17O", "quadrupole_coupling_size_MHz": 4.46, "highest_NQR_line_MHz": 1.32}, "O2": {"Vzz_1e21_V_per_m2": 5.18, "asymmetry": 0.19, "isotope": "17O", "quadrupole_coupling_size_MHz": 3.2, "highest_NQR_line_MHz": 0.954}, "O3": {"Vzz_1e21_V_per_m2": 6.65, "asymmetry": 0.2, "isotope": "17O", "quadrupole_coupling_size_MHz": 4.11, "highest_NQR_line_MHz": 1.22}, "O4": {"Vzz_1e21_V_per_m2": 6.63, "asymmetry": 0.32, "isotope": "17O", "quadrupole_coupling_size_MHz": 4.11, "highest_NQR_line_MHz": 1.21}, "O5": {"Vzz_1e21_V_per_m2": 6.51, "asymmetry": 0.42, "isotope": "17O", "quadrupole_coupling_size_MHz": 4.03, "highest_NQR_line_MHz": 1.17}, "O6": {"Vzz_1e21_V_per_m2": 5.35, "asymmetry": 0.27, "isotope": "17O", "quadrupole_coupling_size_MHz": 3.31, "highest_NQR_line_MHz": 0.98}, "O7": {"Vzz_1e21_V_per_m2": 6.28, "asymmetry": 0.37, "isotope": "17O", "quadrupole_coupling_size_MHz": 3.89, "highest_NQR_line_MHz": 1.14}, "O8": {"Vzz_1e21_V_per_m2": 9.59, "asymmetry": 0.63, "isotope": "17O", "quadrupole_coupling_size_MHz": 5.94, "highest_NQR_line_MHz": 1.67}, "O9": {"Vzz_1e21_V_per_m2": 6.08, "asymmetry": 0.44, "isotope": "17O", "quadrupole_coupling_size_MHz": 3.76, "highest_NQR_line_MHz": 1.09}, "O10": {"Vzz_1e21_V_per_m2": 7.31, "asymmetry": 0.26, "isotope": "17O", "quadrupole_coupling_size_MHz": 4.52, "highest_NQR_line_MHz": 1.34}}}, "ground_state": {"method": "r²SCAN", "program": "dft", "energy_above_hull_meV_per_atom": 1, "magnetic_order": "none"}, "notes_on_the_results": {"notes": ["Where the asymmetry is near 1, Vzz's sign and axis say little."]}, "run_times": {"this_property": ["r²SCAN single point with electric field gradients (32 atoms, 120 k-points): 20 s on 16 vCPUs (AMD EPYC)."]}}